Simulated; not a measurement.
{"formula": "BaTi2O5", "space_group": "C2", "property": "Pockels effect", "method": {"name": "r²SCAN perturbation theory for χ⁽²⁾, the Raman tensors, the Born charges and the vibrations at Γ, in a clamped cell at 0 K and at low optical frequency", "program": "The DFT code, with our own scripts for combining those by Veithen, Gonze and Ghosez's formula", "known_error": "In our tests on ten bulk crystals with gaps over 1.5 eV in r²SCAN, a main entry was typically 16% from the measured one and 0.6 to 1.3 times it, but three or four times off against films of AlN and GaN, and other entries were rougher."}, "notes": ["r is in Voigt's notation, with x along a, y along b and z normal to both. Symmetry gives the entries that aren't listed, and all change sign in the inverted crystal.", "Each largest value is over all polarisations of the light and directions of the field. The field's sense, which isn't given, is the one that makes r positive, and its parts' signs follow that.", "A field E changes the refractive index n by −n³rE/2.", "The electrons' and the ions' parts are given for the six largest entries only.", "The remaining notes are on the crystal's structure and ground state.", "The gap in r²SCAN is typically 20 to 30% too narrow, by our tests."], "structure": {"cell": {"a": 16.902, "b": 3.926, "c": 9.475, "beta": 102.98}, "sites": [["Ba", "2a", 0, 0, 0], ["Ba", "4c", 0.1317, 0.9979, 0.4836], ["Ti", "4c", 0.0387, 0.4714, 0.7095], ["Ti", "4c", 0.1665, 0.5054, 0.1955], ["Ti", "4c", 0.2064, 0.5098, 0.8729], ["O", "2b", 0, 0.51, 0.5], ["O", "4c", 0.035, 0.0162, 0.7093], ["O", "4c", 0.0577, 0.5111, 0.2111], ["O", "4c", 0.1084, 0.5051, 0.9263], ["O", "4c", 0.1525, 0.5059, 0.6858], ["O", "4c", 0.1753, 0.0065, 0.1627], ["O", "4c", 0.2109, 0.5032, 0.3776], ["O", "4c", 0.2352, 0.0073, 0.8991]], "relaxed_in": "r²SCAN", "starting_structure": "a measured one from the Crystallography Open Database"}, "values": {"largest_r_pm_per_V": 13.3, "largest_n3r_pm_per_V": 143, "largest_n3r_over_the_permittivity_along_the_field_pm_per_V": 3.98, "of_the_largest_r": {"light_polarised": "at θ = 53° from z and φ = 75° from x", "field": "at θ = 36° from z and φ = 61° from x", "electrons_part_pm_per_V": 0.95, "ions_part_pm_per_V": 12.3, "clamped_permittivity_along_the_field": 43.5, "vibrations_that_give_most": [{"frequency_cm-1": 120, "part_pm_per_V": 2.65, "kinetic_energy": "46% on Ba and 46% on O"}, {"frequency_cm-1": 73, "part_pm_per_V": 2.57, "kinetic_energy": "82% on Ba and 14% on Ti"}]}, "of_the_largest_n3r_over_the_permittivity": {"light_polarised": "at θ = 68° from z and φ = 80° from x", "field": "at θ = 72° from z and φ = 80° from x", "refractive_index": 2.224, "r_pm_per_V": 11.0, "electrons_part_pm_per_V": 1.43, "ions_part_pm_per_V": 9.59, "clamped_permittivity_along_the_field": 30.5, "vibrations_that_give_most": [{"frequency_cm-1": 566, "part_pm_per_V": 2.52, "kinetic_energy": "94% on O"}, {"frequency_cm-1": 279, "part_pm_per_V": 2.21, "kinetic_energy": "74% on O and 26% on Ti"}]}, "r_pm_per_V": {"r43": -10.6, "r22": -9.73, "r61": -3.53, "r41": -2.86, "r12": -2.84, "r32": -2.61, "r63": -2.55, "r52": -0.26}, "electrons_parts_pm_per_V": {"r43": -0.42, "r22": -1.59, "r61": -0.47, "r41": -0.03, "r12": -0.47, "r32": -0.44}, "ions_parts_pm_per_V": {"r43": -10.2, "r22": -8.14, "r61": -3.06, "r41": -2.83, "r12": -2.37, "r32": -2.17}, "refractive_indices_for_light_polarised": {"at θ = 5° from z and φ = 180° from x": 2.168, "at θ = 85° from z and φ = 0° from x": 2.231, "along b": 2.232}}, "ground_state": {"method": "r²SCAN", "program": "dft", "energy_above_hull_meV_per_atom": 5, "magnetic_order": "none"}, "notes_on_the_results": {"notes": ["The electrons' response keeps r²SCAN's own gap, which is about 2.6 eV on its k-mesh, though a mesh can miss the band edges. The cell is clamped, as above its acoustic resonances, so the part that a piezoelectric strain adds is left out.", "The product n³r is largest for about the same light and field as r."]}, "run_times": {"this_property": ["r²SCAN DFPT Raman tensors and χ⁽²⁾ with their ground state (24 atoms, 32 k-points, 256-point k-mesh for the field's response in a reduced basis): 7.3 min on one H100 GPU.", "r²SCAN DFPT Γ-point phonons, permittivity and Born charges with their ground state (24 atoms, 36 k-points, 128-point k-mesh for the field's response in a reduced basis): 60 min on 16 vCPUs (Intel Xeon).", "Together these used 16 vCPU-hours and 7.3 min of an H100."]}}